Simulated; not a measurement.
{"formula": "Sc3NiRh2In3", "space_group": "P-62m", "property": "orbital make-up of the electronic states", "method": {"name": "r²SCAN, with Löwdin's projections of the states", "program": "our DFT code", "known_error": "In our tests on 61 crystals, our DFT code and VASP agreed within 0.05 eV on a centre and 1 point on a share nine times in ten, but another choice of orbitals often changes a share by 10 to 60% of itself, and typically moves a centre by 0.1 eV, or by 0.3 for an early metal's d and 0.7 for a metal's p."}, "notes": ["Our DFT code projects the states on free atoms' orbitals, made orthogonal by Löwdin's method, and our own script averages over energy, so counts and shares are approximate.", "A shell's centre is the mean energy of the middle 80% of its filled states, over all its element's atoms, and its marks are the means around their 10% and 90% points. Its count includes its share of the bonds, so a formally empty shell has one too.", "Energies are from the Fermi level, and states are counted down to −12 eV, or −17 for Sc 3d, In 5s and In 5p. A shell may have gaps between its marks, so its centre is a mean and needn't be a level. Weight in a distant band can pull a mark far out, and the centre too.", "Densities of states are of both spins, and are converged to about 5%, except beside narrow peaks and in dips. Those at the Fermi level are averaged over about 0.1 eV, so beside a steep edge they take in its tail.", "The rest of the states lies in shells that aren't named, such as most elements' outer s, or in no orbital, as between the atoms. Most metals' empty p shells aren't projected on, so their neighbours' counts and shares take in part of that weight.", "The d shell of Sc is wide enough to take in part of the neighbours' states, so its weight in the filled states and at the Fermi level can be too high.", "These states are calculated without spin–orbit coupling, which would split In 5p."], "structure": {"cell": {"a": 7.458, "c": 3.422}, "sites": [["Sc", "3f", 0.4048, 0, 0], ["Ni", "1a", 0, 0, 0], ["Rh", "2d", "1/3", "2/3", 0.5], ["In", "3g", 0.7401, 0, 0.5]], "relaxed_in": "r²SCAN", "starting_structure": "a calculated one from the Alexandria database"}, "values": {"filled_shells": {"Sc 3d": {"electrons_per_atom": 1.8, "centre_eV": -1.92, "lower_mark_eV": -4.6, "upper_mark_eV": -0.2}, "Ni 3d": {"electrons_per_atom": 8.9, "centre_eV": -1.68, "lower_mark_eV": -2.7, "upper_mark_eV": -0.9}, "Rh 4d": {"electrons_per_atom": 8.5, "centre_eV": -2.31, "lower_mark_eV": -3.4, "upper_mark_eV": -1.2}, "In 5s": {"electrons_per_atom": 1.2, "centre_eV": -5.94, "lower_mark_eV": -8.2, "upper_mark_eV": -2.0}, "In 5p": {"electrons_per_atom": 2.4, "centre_eV": -2.76, "lower_mark_eV": -6.0, "upper_mark_eV": -0.4}}, "states_at_the_fermi_level_per_eV_per_atom": 0.64, "mean_states_per_eV_per_atom_in_ranges_from_the_fermi_level": {"−1.5 to 0 eV": 0.79, "−0.3 to 0 eV": 0.8, "0 to 0.3 eV": 0.59, "0 to 1.5 eV": 0.43}, "shares_at_the_fermi_level_percent": {"Sc 3d": 37, "In 5p": 31, "Rh 4d": 13, "Ni 3d": 10, "In 5s": 2, "the rest": 8}, "states_at_the_fermi_level_per_eV_per_atom_of_its_element": {"Sc 3d": 0.71, "Ni 3d": 0.56, "Rh 4d": 0.37, "In 5s": 0.035, "In 5p": 0.6}}, "ground_state": {"method": "r²SCAN", "program": "our DFT code", "energy_above_hull_meV_per_atom": 32, "magnetic_order": "none"}, "notes_on_the_results": {"notes": ["Within 1.5 eV of the Fermi level the density of states, per eV and atom and averaged over about 0.1 eV, is highest (1.51) at −1.45 eV. Within 1.5 eV of the Fermi level it is lowest (0.23) at +1.00 eV."]}, "run_times": {"this_property": ["Our DFT code, r²SCAN single point with density of states (9 atoms, 360 k-points, 1,900-point k-mesh for the density of states): 72 s on 4 vCPUs (AMD EPYC)."]}}